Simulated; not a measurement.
{"series": "Pt(CH2CHCH2)2* → Pt(CH2CHCH2)(CH2CHCH)* + H*, on the clean faces of conductors", "what_changes": "the face", "about": "These values are gathered from the members' own records, and the series may have further members that aren't given here. A pair of members is compared in the methods that have both. The methods disagree on it if two put it in opposite orders, each by more than any stated margin, and it's otherwise too close to tell if one is within that margin. Signs are counted likewise. A percentage is null where the mean size is within the margin. Agreement between methods doesn't show that they're right.", "quantities": [{"quantity": "the reaction's energy, in eV", "methods_and_checks": ["Plane-wave PAW DFT. rev-vdW-DF2 made the structures and vibrations, from starts that learned potentials proposed, and r²SCAN+rVV10, optB88-vdW and RPBE are single points on those structures. optB88-vdW is close kin to rev-vdW-DF2, so their agreement shows little, and RPBE has no dispersion, so it binds large fragments too weakly. A star marks what is adsorbed. Each fragment is alone in its cell on a clean face, where a film that grows is crowded and rough. Energies are electronic, with no zero-point energy unless they say so. Against 9 binding energies of H, O and small molecules on Ru, Rh and Ir, derived from measurements, the mean absolute error was 0.33 eV (29% of the mean size) in rev-vdW-DF2, 0.49 (43%) in r²SCAN+rVV10, 0.33 (29%) in optB88-vdW and 0.29 (25%) in RPBE. In rev-vdW-DF2, all of them were too strong. RPBE's error is mostly that of NH₃ and two alkanes, which it binds too weakly or not at all. In rev-vdW-DF2, 7 differences between them of over 0.2 eV (0.61 on average) were 25% off, and 100% had the right sign. So rev-vdW-DF2 missed our pass mark (0.2 eV and 25%, with differences under 50% off and 85% right in sign). Trends between faces are barely tested. No measured case had a halogen, a precursor or a large ligand, or was on Mo or a compound. In all 26 whole reactions that were checked against tabulated enthalpies (of metal halides, carbonyls and RuO₄), all four methods put the way from the gaseous precursor to the film too far uphill, by a mean 1.6 to 1.9 eV a molecule (47% to 57% of the mean size). Their spread doesn't show this error, and how it's shared among the steps is unknown."], "members": [{"member": "Pt(111)", "rev-vdW-DF2": -0.02, "r²SCAN+rVV10": -0.17, "optB88-vdW": 0.13, "RPBE": 0.11}, {"member": "PtSi(011)", "rev-vdW-DF2": -0.28, "r²SCAN+rVV10": -0.48, "optB88-vdW": -0.22, "RPBE": -0.2}], "agreement": {"margin": 0.05, "all methods but RPBE": {"on_each_member's_sign": {"agree": 1, "disagree": 1}, "on_each_pair's_order": {"agree": 1, "disagree": 0}}, "all methods": {"on_each_member's_sign": {"agree": 1, "disagree": 1}, "on_each_pair's_order": {"agree": 1, "disagree": 0}}, "r²SCAN+rVV10 against rev-vdW-DF2": {"on_each_member's_sign": {"agree": 1, "disagree": 0, "too_close_to_tell": 1}, "on_each_pair's_order": {"agree": 1, "disagree": 0}, "mean_difference": -0.175, "mean_absolute_difference_as_percent_of_the_mean_size": 116.7, "mean_absolute_difference_in_changes_between_members_as_percent_of_their_mean_size": 19.2}, "optB88-vdW against rev-vdW-DF2": {"on_each_member's_sign": {"agree": 1, "disagree": 0, "too_close_to_tell": 1}, "on_each_pair's_order": {"agree": 1, "disagree": 0}, "mean_difference": 0.105, "mean_absolute_difference_as_percent_of_the_mean_size": 70.0, "mean_absolute_difference_in_changes_between_members_as_percent_of_their_mean_size": 34.6}, "RPBE against rev-vdW-DF2": {"on_each_member's_sign": {"agree": 1, "disagree": 0, "too_close_to_tell": 1}, "on_each_pair's_order": {"agree": 1, "disagree": 0}, "mean_difference": 0.105, "mean_absolute_difference_as_percent_of_the_mean_size": 70.0, "mean_absolute_difference_in_changes_between_members_as_percent_of_their_mean_size": 19.2}}}, {"quantity": "the barrier, as the rise from the reactants to the highest of them, the top and the products, in eV", "methods_and_checks": ["Plane-wave PAW DFT. rev-vdW-DF2 made the structures and vibrations, from starts that learned potentials proposed, and r²SCAN+rVV10, optB88-vdW and RPBE are single points on those structures. optB88-vdW is close kin to rev-vdW-DF2, so their agreement shows little, and RPBE has no dispersion, so it binds large fragments too weakly. A star marks what is adsorbed. Each fragment is alone in its cell on a clean face, where a film that grows is crowded and rough. Energies are electronic, with no zero-point energy unless they say so. Against 15 barriers of small molecules on Ru, Rh, Ir and NiAl, derived from measurements (three are those of functionals that match molecular beams, one of them RPBE), the mean absolute error was 0.41 eV (46% of the mean size) in rev-vdW-DF2, 0.50 (55%) in r²SCAN+rVV10, 0.35 (39%) in optB88-vdW and 0.16 (18%) in RPBE. On average rev-vdW-DF2 put the 7 from the gas 0.56 eV (77%) too low, the 5 splittings on the surface 0.29 eV (31%) too low and the 3 recombinations 0.28 eV (22%) too high. In rev-vdW-DF2, 29 differences between them of over 0.2 eV (0.87 on average) were 58% off, and 86% had the right sign. So rev-vdW-DF2 missed our pass mark (0.2 eV and 25%, with differences under 50% off and 85% right in sign). RPBE met it. Trends between faces are barely tested. No measured case had a halogen, a precursor or a large ligand, or was on Mo or a silicide. In all 26 whole reactions that were checked against tabulated enthalpies (of metal halides, carbonyls and RuO₄), all four methods put the way from the gaseous precursor to the film too far uphill, by a mean 1.6 to 1.9 eV a molecule (47% to 57% of the mean size). Their spread doesn't show this error, and how it's shared among the steps is unknown."], "members": [{"member": "Pt(111)", "rev-vdW-DF2": 0.87, "r²SCAN+rVV10": 0.79, "optB88-vdW": 1.03, "RPBE": 0.95}, {"member": "PtSi(011)", "rev-vdW-DF2": 0.97, "r²SCAN+rVV10": 1.0, "optB88-vdW": 1.03, "RPBE": 0.95}], "agreement": {"margin": 0.05, "all methods but RPBE": {"on_each_member's_sign": {"agree": 2, "disagree": 0}, "on_each_pair's_order": {"agree": 0, "disagree": 0, "too_close_to_tell": 1}}, "all methods": {"on_each_member's_sign": {"agree": 2, "disagree": 0}, "on_each_pair's_order": {"agree": 0, "disagree": 0, "too_close_to_tell": 1}}, "r²SCAN+rVV10 against rev-vdW-DF2": {"on_each_member's_sign": {"agree": 2, "disagree": 0}, "on_each_pair's_order": {"agree": 1, "disagree": 0}, "mean_difference": -0.025, "mean_absolute_difference_as_percent_of_the_mean_size": 6.0, "mean_absolute_difference_in_changes_between_members_as_percent_of_their_mean_size": 110.0}, "optB88-vdW against rev-vdW-DF2": {"on_each_member's_sign": {"agree": 2, "disagree": 0}, "on_each_pair's_order": {"agree": 0, "disagree": 0, "too_close_to_tell": 1}, "mean_difference": 0.11, "mean_absolute_difference_as_percent_of_the_mean_size": 12.0, "mean_absolute_difference_in_changes_between_members_as_percent_of_their_mean_size": 100.0}, "RPBE against rev-vdW-DF2": {"on_each_member's_sign": {"agree": 2, "disagree": 0}, "on_each_pair's_order": {"agree": 0, "disagree": 0, "too_close_to_tell": 1}, "mean_difference": 0.03, "mean_absolute_difference_as_percent_of_the_mean_size": 5.4, "mean_absolute_difference_in_changes_between_members_as_percent_of_their_mean_size": 100.0}}}]}